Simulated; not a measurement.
{"series": "Sb on Sc's site in different crystals", "what_changes": "the host, in order of its band gap", "about": "These values are gathered from the members' own records, and the series may have further members that aren't given here. A pair of members is compared in the methods that have both. The methods disagree on it if two put it in opposite orders, each by more than any stated margin, and it's otherwise too close to tell if one is within that margin. Signs are counted likewise. A percentage is null where the mean size is within the margin. Agreement between methods doesn't show that they're right.", "quantities": [{"quantity": "the donor level, at which it stops being positive, in eV below the conduction-band bottom", "methods_and_checks": ["Each member is one guest atom in a supercell at one k-point, corrected for the cell's size, and usually by a larger cell in r²SCAN, which in narrow gaps has four. With VASP its structures were searched for in PBEsol and relaxed in r²SCAN, with rVV10 where that is named. The hybrids HSE06 and DD-RSH-CAM, in our DFT code, start mainly from those and from each other's, and r²SCAN's levels are set against HSE06's band edges, so the three aren't independent. Spin–orbit coupling is left out. Where an element has several sites, members may be on different ones. A value that isn't settled is left out, and the members' own records have further doubts. On 104 measured levels r²SCAN was 14% of the gap off on average, which passed our mark. It missed on 3d metals on a site and in Ge. On 105 measured levels HSE06 was 13% of the gap off on average, which passed our mark. It missed on 3d metals on a site, on interstitials and in Ge. On 98 measured levels DD-RSH-CAM was 16% of the gap off on average, which passed our mark. It missed on 3d metals on a site, on interstitials, in Ge, on single acceptors, on interstitial hydrogen and on 3d metals. The tests of the method as it's run here weren't blind: the calculation, and our rules for which values count, were refined after results on those cases had been seen, though nothing was fitted to them. In earlier blind tests against measurement, all three passed our mark on hydrogen and missed it on single donors, and r²SCAN passed it on 3d metals and missed it on single acceptors. A level in the gap is never negative, so the tally of signs says nothing here."], "members": [{"member": "Sc2O3 (Ia-3)", "note": "It is (+2/0) in each method.", "r²SCAN": 2.29, "HSE06": 2.23, "DD-RSH-CAM": 2.81}, {"member": "ScAl7N8 (Cm)", "note": "It is (+2/0) in HSE06 and DD-RSH-CAM.", "r²SCAN": 1.78, "HSE06": 1.88, "DD-RSH-CAM": 1.94}], "agreement": {"margin": 0.05, "all methods": {"on_each_member's_sign": {"agree": 2, "disagree": 0}, "on_each_pair's_order": {"agree": 1, "disagree": 0}}, "HSE06 against r²SCAN": {"on_each_member's_sign": {"agree": 2, "disagree": 0}, "on_each_pair's_order": {"agree": 1, "disagree": 0}, "mean_difference": 0.02, "mean_absolute_difference_as_percent_of_the_mean_size": 3.9, "mean_absolute_difference_in_changes_between_members_as_percent_of_their_mean_size": 31.4}, "DD-RSH-CAM against r²SCAN": {"on_each_member's_sign": {"agree": 2, "disagree": 0}, "on_each_pair's_order": {"agree": 1, "disagree": 0}, "mean_difference": 0.34, "mean_absolute_difference_as_percent_of_the_mean_size": 16.7, "mean_absolute_difference_in_changes_between_members_as_percent_of_their_mean_size": 70.6}}}, {"quantity": "formation energy from the elements at 0 K, with the Fermi level in mid-gap, in eV", "methods_and_checks": ["The guest comes from its element at 0 K, and any atom that it replaces returns to its own, so no compound limits their chemical potentials. The Fermi level is in the middle of HSE06's gap, and each method has its own lowest charge there. The elements have r²SCAN's structures and magnetic orders in each method, but for weak moments and moves worth under 0.05 eV, and any change that r²SCAN found in a larger supercell is added in each. Unless it's noted otherwise, the r²SCAN and rev-vdW-DF2 values are VASP's, shifted by our DFT code's difference from it on single points in r²SCAN. The HSE06 value comes from the same code and supercells as its levels, with no dispersion forces. The rev-vdW-DF2 value comes from single points in VASP on r²SCAN's structures and spins, at each charge within 0.5 eV of the lowest in r²SCAN. HSE06's and rev-vdW-DF2's formation energies haven't been checked against measurements."], "members": [{"member": "Sc2O3 (Ia-3)", "note": "HSE06's value rests on elemental Sc, and a hybrid is poorly suited to a metal with partly filled d bands.", "r²SCAN": 6.5, "HSE06": 6.41, "rev-vdW-DF2": 6.81}, {"member": "ScAl7N8 (Cm)", "note": "HSE06's value rests on elemental Sc, and a hybrid is poorly suited to a metal with partly filled d bands.", "r²SCAN": 5.59, "HSE06": 5.67, "rev-vdW-DF2": 5.7}], "agreement": {"margin": 0.1, "all methods": {"on_each_member's_sign": {"agree": 2, "disagree": 0}, "on_each_pair's_order": {"agree": 1, "disagree": 0}}, "HSE06 against r²SCAN": {"on_each_member's_sign": {"agree": 2, "disagree": 0}, "on_each_pair's_order": {"agree": 1, "disagree": 0}, "mean_difference": -0.005, "mean_absolute_difference_as_percent_of_the_mean_size": 1.4, "mean_absolute_difference_in_changes_between_members_as_percent_of_their_mean_size": 18.7}, "rev-vdW-DF2 against r²SCAN": {"on_each_member's_sign": {"agree": 2, "disagree": 0}, "on_each_pair's_order": {"agree": 1, "disagree": 0}, "mean_difference": 0.21, "mean_absolute_difference_as_percent_of_the_mean_size": 3.5, "mean_absolute_difference_in_changes_between_members_as_percent_of_their_mean_size": 22.0}}}]}